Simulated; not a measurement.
{"formula": "C18H15AlCl3P", "space_group": "P-1", "property": "electric field gradients and quadrupole couplings", "method": {"name": "r²SCAN+rVV10", "program": "dft", "known_error": "In our tests on 74 crystals, 83 quadrupole couplings of various elements lay typically 10% from the measured ones, and within 25% four times in five, though small ones can be far off."}, "notes": ["The gradients are for atoms at rest. Vzz is the tensor's principal value of largest size. A coupling is the size of eQVzz/h, for the isotope's tabulated quadrupole moment Q (Stone, IAEA, INDC(NDS)-0833, 2021). A site's number counts its element's sites in the structure's order.", "Our tests had no ²H. Where water or a CH₃, NH₃ or NH₄ group turns, a measured coupling is an average, and can be far smaller.", "The remaining notes are on the crystal's structure and ground state.", "In a crystal of molecules, the gap in r²SCAN+rVV10 was typically 35 to 45% narrower than by G₀W₀ in our tests."], "caution": "Some of these results are doubtful; see the notes after them.", "values": {"sites": {"Al": {"Vzz_1e21_V_per_m2": 0.99, "asymmetry": 0.71, "isotope": "27Al", "quadrupole_coupling_size_MHz": 3.51, "highest_NQR_line_MHz": 0.975}, "C1": {"Vzz_1e21_V_per_m2": -1.89, "asymmetry": 0.89}, "C2": {"Vzz_1e21_V_per_m2": 3.14, "asymmetry": 0.17}, "C3": {"Vzz_1e21_V_per_m2": 3.15, "asymmetry": 0.16}, "C4": {"Vzz_1e21_V_per_m2": 3.0, "asymmetry": 0.15}, "C5": {"Vzz_1e21_V_per_m2": 3.34, "asymmetry": 0.09}, "C6": {"Vzz_1e21_V_per_m2": -1.89, "asymmetry": 0.91}, "C7": {"Vzz_1e21_V_per_m2": -1.87, "asymmetry": 0.72}, "C8": {"Vzz_1e21_V_per_m2": 3.13, "asymmetry": 0.06}, "C9": {"Vzz_1e21_V_per_m2": 3.14, "asymmetry": 0.16}, "C10": {"Vzz_1e21_V_per_m2": 3.09, "asymmetry": 0.18}, "C11": {"Vzz_1e21_V_per_m2": 3.06, "asymmetry": 0.1}, "C12": {"Vzz_1e21_V_per_m2": 3.18, "asymmetry": 0.06}, "C13": {"Vzz_1e21_V_per_m2": 3.38, "asymmetry": 0.08}, "C14": {"Vzz_1e21_V_per_m2": 3.38, "asymmetry": 0.05}, "C15": {"Vzz_1e21_V_per_m2": 3.14, "asymmetry": 0.07}, "C16": {"Vzz_1e21_V_per_m2": 2.74, "asymmetry": 0.21}, "C17": {"Vzz_1e21_V_per_m2": 3.43, "asymmetry": 0.06}, "C18": {"Vzz_1e21_V_per_m2": 3.12, "asymmetry": 0.05}, "P": {"Vzz_1e21_V_per_m2": -6.94, "asymmetry": 0.04}, "H1": {"Vzz_1e21_V_per_m2": 2.85, "asymmetry": 0.06, "isotope": "2H", "quadrupole_coupling_size_MHz": 0.197, "highest_NQR_line_MHz": 0.151}, "H2": {"Vzz_1e21_V_per_m2": 2.82, "asymmetry": 0.07, "isotope": "2H", "quadrupole_coupling_size_MHz": 0.195, "highest_NQR_line_MHz": 0.149}, "H3": {"Vzz_1e21_V_per_m2": 2.8, "asymmetry": 0.08, "isotope": "2H", "quadrupole_coupling_size_MHz": 0.194, "highest_NQR_line_MHz": 0.149}, "H4": {"Vzz_1e21_V_per_m2": 2.82, "asymmetry": 0.06, "isotope": "2H", "quadrupole_coupling_size_MHz": 0.195, "highest_NQR_line_MHz": 0.149}, "H5": {"Vzz_1e21_V_per_m2": 2.84, "asymmetry": 0.08, "isotope": "2H", "quadrupole_coupling_size_MHz": 0.196, "highest_NQR_line_MHz": 0.151}, "H6": {"Vzz_1e21_V_per_m2": 2.83, "asymmetry": 0.07, "isotope": "2H", "quadrupole_coupling_size_MHz": 0.196, "highest_NQR_line_MHz": 0.15}, "H7": {"Vzz_1e21_V_per_m2": 2.84, "asymmetry": 0.06, "isotope": "2H", "quadrupole_coupling_size_MHz": 0.196, "highest_NQR_line_MHz": 0.15}, "H8": {"Vzz_1e21_V_per_m2": 2.89, "asymmetry": 0.06, "isotope": "2H", "quadrupole_coupling_size_MHz": 0.199, "highest_NQR_line_MHz": 0.153}, "H9": {"Vzz_1e21_V_per_m2": 2.87, "asymmetry": 0.06, "isotope": "2H", "quadrupole_coupling_size_MHz": 0.199, "highest_NQR_line_MHz": 0.152}, "H10": {"Vzz_1e21_V_per_m2": 2.87, "asymmetry": 0.05, "isotope": "2H", "quadrupole_coupling_size_MHz": 0.198, "highest_NQR_line_MHz": 0.151}, "H11": {"Vzz_1e21_V_per_m2": 2.89, "asymmetry": 0.06, "isotope": "2H", "quadrupole_coupling_size_MHz": 0.2, "highest_NQR_line_MHz": 0.153}, "H12": {"Vzz_1e21_V_per_m2": 2.84, "asymmetry": 0.08, "isotope": "2H", "quadrupole_coupling_size_MHz": 0.196, "highest_NQR_line_MHz": 0.151}, "H13": {"Vzz_1e21_V_per_m2": 2.87, "asymmetry": 0.05, "isotope": "2H", "quadrupole_coupling_size_MHz": 0.198, "highest_NQR_line_MHz": 0.151}, "H14": {"Vzz_1e21_V_per_m2": 2.85, "asymmetry": 0.06, "isotope": "2H", "quadrupole_coupling_size_MHz": 0.197, "highest_NQR_line_MHz": 0.151}, "H15": {"Vzz_1e21_V_per_m2": 2.82, "asymmetry": 0.05, "isotope": "2H", "quadrupole_coupling_size_MHz": 0.195, "highest_NQR_line_MHz": 0.149}, "Cl1": {"Vzz_1e21_V_per_m2": 11.5, "asymmetry": 0.05, "Vzz_axis": "towards a neighbouring Al", "isotope": "35Cl", "quadrupole_coupling_size_MHz": 22.6, "highest_NQR_line_MHz": 11.3}, "Cl2": {"Vzz_1e21_V_per_m2": 11.6, "asymmetry": 0.07, "Vzz_axis": "towards a neighbouring Al", "isotope": "35Cl", "quadrupole_coupling_size_MHz": 22.8, "highest_NQR_line_MHz": 11.4}, "Cl3": {"Vzz_1e21_V_per_m2": 11.4, "asymmetry": 0.12, "Vzz_axis": "towards a neighbouring Al", "isotope": "35Cl", "quadrupole_coupling_size_MHz": 22.4, "highest_NQR_line_MHz": 11.2}}}, "structure": {"cell": {"a": 9.419, "b": 9.871, "c": 10.136, "alpha": 105.75, "beta": 91.43, "gamma": 97.06}, "sites": [["Al", "2i", 0.1701, 0.1605, 0.3498], ["C", "2i", 0.0452, 0.6983, 0.8504], ["C", "2i", 0.0994, 0.7341, 0.9868], ["C", "2i", 0.133, 0.5983, 0.3059], ["C", "2i", 0.138, 0.6709, 0.7434], ["C", "2i", 0.1921, 0.7332, 0.3847], ["C", "2i", 0.2143, 0.4864, 0.284], ["C", "2i", 0.2373, 0.2582, 0.04], ["C", "2i", 0.2461, 0.7428, 0.0155], ["C", "2i", 0.2624, 0.1179, 0.9856], ["C", "2i", 0.2876, 0.3622, 0.9759], ["C", "2i", 0.2836, 0.678, 0.7731], ["C", "2i", 0.3379, 0.082, 0.868], ["C", "2i", 0.3321, 0.7564, 0.4401], ["C", "2i", 0.3381, 0.7148, 0.909], ["C", "2i", 0.3624, 0.3251, 0.858], ["C", "2i", 0.3555, 0.5103, 0.3398], ["C", "2i", 0.3877, 0.1853, 0.8043], ["C", "2i", 0.4144, 0.6451, 0.4168], ["P", "2i", 0.1423, 0.3056, 0.1944], ["H", "2i", 0.0234, 0.5809, 0.2636], ["H", "2i", 0.0283, 0.7572, 0.0702], ["H", "2i", 0.097, 0.6441, 0.6371], ["H", "2i", 0.1276, 0.8193, 0.4028], ["H", "2i", 0.2241, 0.0367, 0.0348], ["H", "2i", 0.2692, 0.4714, 0.0183], ["H", "2i", 0.2883, 0.7723, 0.1214], ["H", "2i", 0.3544, 0.6569, 0.6894], ["H", "2i", 0.3575, 0.9732, 0.8263], ["H", "2i", 0.3777, 0.8614, 0.5018], ["H", "2i", 0.4009, 0.4056, 0.8082], ["H", "2i", 0.4188, 0.4228, 0.3234], ["H", "2i", 0.4466, 0.157, 0.7125], ["H", "2i", 0.4523, 0.7227, 0.9321], ["H", "2i", 0.4756, 0.3364, 0.5413], ["Cl", "2i", -0.0112, 0.0021, 0.3058], ["Cl", "2i", 0.1778, 0.3078, 0.5475], ["Cl", "2i", 0.3701, 0.0802, 0.3116]], "relaxed_in": "r²SCAN+rVV10", "starting_structure": "a measured one from the Crystallography Open Database"}, "ground_state": {"method": "r²SCAN+rVV10", "program": "dft", "energy_above_hull_meV_per_atom": 146, "magnetic_order": "none"}, "notes_on_the_results": {"notes": ["By Löwdin's projections, Cl1's p orbital along the axis of Vzz holds 1.70 electrons, and the two across it 1.90 each on average; Cl2's p orbital along the axis of Vzz holds 1.70 electrons, and the two across it 1.90 each on average; Cl3's p orbital along the axis of Vzz holds 1.71 electrons, and the two across it 1.91 each on average. These counts move charge from anions to cations, so they compare only between sites with like neighbours, and to about 0.03 electron. In our tests such counts followed large changes of a gradient, but not always those of about 10%.", "Where the asymmetry is near 1, Vzz's sign and axis say little."]}, "run_times": {"this_property": ["r²SCAN+rVV10 single point with electric field gradients (76 atoms, 48 k-points): 47 s on 16 vCPUs (Intel Xeon).", "r²SCAN+rVV10 single point (76 atoms, 48 k-points): 73 s on 16 vCPUs (Intel Xeon).", "Together these used 32 vCPU-minutes."]}}